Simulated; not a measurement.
{"formula": "CuZnSb", "space_group": "F-43m", "property": "band gap", "method": {"name": "HSE06, without phonons or spin–orbit coupling, but for the values that name the coupling", "program": "dft", "known_error": "In our tests HSE06 closed several narrow gaps, of up to 0.3 eV, and an optical one of 0.75 eV. A zero can also be false where the real crystal has a lower symmetry."}, "structure": {"cell": {"a": 6.054}, "sites": [["Cu", "4a", 0, 0, 0], ["Zn", "4c", 0.25, 0.25, 0.25], ["Sb", "4d", 0.75, 0.75, 0.75]], "relaxed_in": "r²SCAN", "starting_structure": "a calculated one from the Alexandria database"}, "values": {"band_gap_eV": 0.0, "band_gap_with_spin_orbit_eV": 0.0}, "ground_state": {"method": "r²SCAN", "program": "dft", "energy_above_hull_meV_per_atom": 61, "band_gap_eV": 0.0, "band_gap_with_spin_orbit_eV": 0.0, "magnetic_order": "none"}, "notes_on_the_results": {"notes": ["When HSE06 is made self-consistent with spin–orbit coupling, there is still no gap."]}, "run_times": {"this_property": ["HSE06 single point with band energies (3 atoms, 7×7×7 k-mesh, bands at 2 k-points): 18 s on 16 vCPUs (AMD EPYC).", "r²SCAN+SOC single point with band energies (3 atoms, 8×8×8 k-mesh, with a search for the band edges over many further k-points): 7 s on 4 vCPUs (AMD EPYC).", "HSE06+SOC single point with band energies (3 atoms, 7×7×7 k-mesh, bands at 2 k-points): 86 s on 16 vCPUs (AMD EPYC).", "Together these used 28 vCPU-minutes."]}}